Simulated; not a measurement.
{"formula": "BaSb2", "space_group": "P2_1/m", "property": "surface energy and work function", "of": {"face": "(0 0 1)", "terminations": ["half a plane of Ba, with Sb at 1.04 Å beneath it as cut", "half a plane of Ba, with Sb at 2.44 Å beneath it as cut"]}, "method": {"name": "r²SCAN+rVV10 on a slab", "program": "dft", "known_error": "In our r²SCAN tests, work functions were 0.2 eV too low on average and up to 0.7 (37 faces of 16 crystals), and five elements' mean surface energies within 21% of measurement; compounds' are untested."}, "notes": ["The surface stress is rough: in our test on one face of a metal, it went from 0.8 to 1.9 N/m with the mesh and the thickness.", "The cut leaves half of one plane on each side, and a face that ends in a whole plane can have very different values.", "The cut breaks 21.9 Ba–Sb (3.54 to 4.01 Å) bonds per nm², for the two new faces together.", "The slab's two sides differ, so its energy and stress are their means, and any pair of numbers is in the order of the terminations.", "The slab is bare and stoichiometric. A learned potential (PET-OMat) chose its cut and starting positions, from which r²SCAN+rVV10 relaxed it, with its middle held. A reconstruction may have been missed, and no other thickness was tried.", "The values leave out spin–orbit coupling."], "caution": "Some of these results are doubtful; see the notes after them.", "values": {"mean_surface_energy_J_per_m2": 0.72, "work_function_eV": [2.13, 1.21], "mean_tensile_surface_stress_averaged_over_directions_N_per_m": 0.0, "outer_atoms_move_out_from_slab_middle_A": [{"Ba": -0.45}, {"Ba": -0.44}]}, "structure": {"cell": {"a": 5.194, "b": 4.388, "c": 9.469, "beta": 101.13}, "sites": [["Ba", "2e", 0.0859, 0.25, 0.2152], ["Sb", "2e", 0.4536, 0.25, 0.8965], ["Sb", "2e", 0.6704, 0.25, 0.4782]], "relaxed_in": "r²SCAN+rVV10", "starting_structure": "a calculated one from the Materials Project", "slab": {"atoms": 24, "thickness_A": 18.6, "surface_cell": {"a": 6.8, "b": 6.8, "gamma": 80.4}}}, "ground_state": {"method": "r²SCAN+rVV10", "program": "dft", "energy_above_hull_meV_per_atom": 0, "magnetic_order": "none"}, "notes_on_the_results": {"notes": ["A work function as low as this is doubtful, and the real one is probably higher.", "Another cut of this face gives 0.75 J/m².", "Another cut of this face gives 0.87 J/m², as the mean of its two sides.", "The remaining notes are on the crystal's structure and ground state.", "The ground state's bands, in r²SCAN+rVV10, touch or overlap only slightly, and that functional can close a real gap."]}, "run_times": {"this_property": ["The learned potential PET-OMat, first guess at the structure, which DFT may not use (6 atoms): 9 s on 4 vCPUs (AMD EPYC).", "The learned potential PET-OMat, screening and relaxations of candidate slabs, 3 runs (at most 112 atoms): from 32 s (1 face) to 2.0 min (14 faces) on 16 vCPUs, summing to 3.1 min.", "r²SCAN+rVV10 relaxation in a fixed cell, 5 runs (cell with vacuum): from 23 s (12 atoms, 63 k-points, 7 steps) to 1.8 min (24 atoms, 36 k-points, 7 steps) on 16 vCPUs (AMD EPYC), summing to 4.5 min.", "r²SCAN+rVV10 single point, 9 runs: from 15 s (6 atoms, 1,014 k-points) to 66 s (24 atoms, 64 k-points, cell with vacuum) on 16 vCPUs (AMD EPYC), summing to 4.5 min.", "Together these used 3.2 vCPU-hours.", "These runs were for 5 cuts of its faces together."]}}